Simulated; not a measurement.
{"property": "how strain changes a hop's barrier", "host": "rock-salt TiC", "formula": "TiC", "defect": "an interstitial H", "symbol": "H_i", "method": "Plane-wave PAW DFT, in a supercell of 128 sites with 4×4×4 k-points, Methfessel–Paxton smearing of 0.2 eV and the defect's own symmetry, at 0 K and without vibrations, dispersion or spin–orbit coupling. The starts are the lowest form and the highest saddle of the lowest path for long-range travel that a search with elastic bands had found in r²SCAN, without strain and with an older build. PBEsol relaxed the atoms to 0.005 eV/Å without strain, and to 0.01 at each strain of the series. The saddle, to twice those forces, came from a minimum-mode search on 2×2×2 k-points that tested its curvature and order once but not its ends, and was mostly followed by relaxations across that mode and our own Newton steps along it. r²SCAN and RPBE each moved the atoms again, without strain. Each method has its own lattice and elastic constants, and its cutoff's middle is 510 eV in PBEsol, 570 eV in r²SCAN and 510 eV in RPBE. Each relaxed cell was searched for lower electronic states of that symmetry. A strained one starts from the unstrained structure and magnetic order, so another form may come lower under strain. Dipoles come from the stress less the perfect supercell's, averaged over the defect's own symmetry.", "known_error": "This kind missed its check against measurements. The main methods missed five measured migration volumes, all small and four of them in metals, by 93% of their mean size on average, and one in its sign. PBEsol came within 15% on average of ten activation volumes of diffusion in Cu, Ag, Au and Al, but those are mostly the vacancy's formation. Five interstitials' anisotropies at rest in bcc metals came within 4% on average, though four were measured only as one range. No compound or saddle's anisotropy was checked. The k-mesh suits the barrier and the migration volume, in which its error mostly cancels, but is coarse for each state's own relaxation volume and dipole. ", "definitions": "Strain and stress are positive in tension. The conventional cell's a lies along x and its b in the plane of x and y, and tensors are listed as xx, yy, zz, yz, xz and xy. The elastic dipole is minus the formation energy's slope in the strain, with the atoms' chemical potentials fixed. The relaxation volume is that energy's slope in the pressure, where 1 Å³ is 6.24 meV/GPa. It's the crystal's change of volume at a fixed number of sites. An atom's listed neighbours are only its nearest, and may leave out bonds that are over about a tenth longer. The barrier is the saddle's energy over the lowest form's, which needn't lie beside it, and leaves out the defect's formation. The migration dipole is the saddle's less the mean over the lowest form's orientations, and a positive migration volume means that pressure raises the barrier. Under biaxial strain the crystal is a film on the named plane with a free face, and under uniaxial stress a bar along the named direction with free sides, both by linear elasticity.", "notes": ["In PBEsol the program doubted the state or energy of the saddle (carriers_across_gap)."], "host_crystal": {"space_group": "Fm-3m", "a_b_c_Å": {"PBEsol": [4.293, 4.293, 4.293], "r²SCAN": [4.328, 4.328, 4.328], "RPBE": [4.359, 4.359, 4.359]}, "volume_per_atom_Å3": {"PBEsol": 9.89, "r²SCAN": 10.13, "RPBE": 10.35}, "bulk_modulus_GPa": {"PBEsol": 268, "r²SCAN": 263, "RPBE": 239}, "elastic_constants_in_PBEsol_GPa": {"C11": 556, "C12": 124, "C44": 173}}, "lowest_form": {"structure_in_PBEsol": {"point_group_within_0.04_Å": "3m", "in_words": "One H lies between the sites, with 1 C at 1.17 Å and 3 Ti at 1.84 Å.", "nearest_atoms_Å": ["H 0.00 0.00 0.00", "C 0.67 -0.67 0.67", "Ti 0.68 -0.68 -1.56", "Ti 0.68 1.56 0.68", "Ti -1.56 -0.68 0.68"]}, "Bader_charges_and_volumes_in_PBEsol": "H -0.11 e and 2.4 Å³; the perfect host's C -1.66 e and 11.8 Å³; the perfect host's Ti +1.66 e and 8.0 Å³", "elastic_dipole_eV": {"PBEsol": [4.2, 4.2, 4.2, 1.1, -1.1, 1.1], "r²SCAN": [4.3, 4.3, 4.3, 1.1, -1.1, 1.1], "RPBE": [4.2, 4.2, 4.2, 1.0, -1.0, 1.0]}, "relaxation_volume_Å3": {"PBEsol": 2.5, "r²SCAN": 2.6, "RPBE": 2.8}}, "saddle": {"structure_in_PBEsol": {"point_group_within_0.04_Å": "3m", "in_words": "One H lies between the sites, with 1 C at 1.75 Å, 4 Ti at 1.88 to 1.99 Å and 3 C at 1.91 Å.", "nearest_atoms_Å": ["H 0.00 0.00 0.00", "C 1.01 1.01 -1.01", "Ti 1.04 -1.17 -1.04", "Ti 1.04 1.04 1.17", "Ti -1.17 1.04 -1.04", "C 1.02 -1.14 1.14", "C -1.14 -1.14 -1.02", "C -1.14 1.02 1.14", "Ti -1.15 -1.15 1.15"]}, "Bader_charges_and_volumes_in_PBEsol": "H -0.08 e and 2.5 Å³", "elastic_dipole_eV": {"PBEsol": [2.6, 2.6, 2.6, 0.5, 0.5, -0.5], "r²SCAN": [2.4, 2.4, 2.4, 0.3, 0.3, -0.3], "RPBE": [2.4, 2.4, 2.4, 0.4, 0.4, -0.4]}, "relaxation_volume_Å3": {"PBEsol": 1.5, "r²SCAN": 1.5, "RPBE": 1.6}}, "hop": {"largest_moves_between_its_ends": "H by (0.0, 0.9, -0.9) Å", "barrier_eV": {"PBEsol": 0.36, "r²SCAN": 0.58, "RPBE": 0.5}, "migration_dipole_eV": {"PBEsol": [-1.7, -1.7, -1.7, 0.5, 0.5, -0.5], "r²SCAN": [-1.9, -1.9, -1.9, 0.3, 0.3, -0.3], "RPBE": [-1.8, -1.8, -1.8, 0.4, 0.4, -0.4]}, "migration_volume_Å3": {"PBEsol": -1.0, "r²SCAN": -1.2, "RPBE": -1.2}, "slopes_of_the_barrier": {"meV_per_%_of_biaxial_strain": {"(0 0 1)": {"PBEsol": 26, "r²SCAN": 29, "RPBE": 28}}, "meV_per_%_of_strain_under_uniaxial_stress": {"[1 0 0]": {"PBEsol": 11, "r²SCAN": 12, "RPBE": 11}}}, "classical_rates_with_an_assumed_prefactor_of_1e13_per_s": {"at_400_°C": {"log10_of_hops_per_s": {"PBEsol": 10.3, "r²SCAN": 8.6, "RPBE": 9.2}, "factor_at_1_GPa_of_pressure": {"PBEsol": 1.1, "r²SCAN": 1.1, "RPBE": 1.1}, "range_of_the_methods_in_decades": 1.7}}}, "agreement_of_the_methods": "Each of the defect's volumes and slopes has 3 methods. Of the 5 that aren't close to zero, they agree on every sign, and their range is a median 10% of the largest size.", "series_in_PBEsol": {"hydrostatic_pressure": {"volume_change_%": [-1.5, 0.0, 1.5], "pressure_GPa": [4.15, 0.0, -3.89], "lowest_form": {"mean_distance_from_H_to_its_1_nearest_C_Å": [1.169, 1.168, 1.167]}, "saddle": {"mean_distance_from_H_to_its_4_nearest_C_Å": [1.86, 1.87, 1.879]}, "barrier_eV": [0.334, 0.359, 0.384]}, "biaxial_strain_on_(0 0 1)": {"strain_%": [-2.0, -1.0, 0.0, 1.0, 2.0], "stress_GPa": [-14.01, -6.61, 0.0, 5.89, 11.15], "volume_change_per_unit_strain": 1.55, "lowest_form": {"mean_distance_from_H_to_its_1_nearest_C_Å": [1.17, 1.169, 1.168, 1.167, 1.167]}, "saddle": {"mean_distance_from_H_to_its_4_nearest_C_Å": [1.85, 1.859, 1.87, 1.88, 1.89]}, "barrier_eV": [0.307, 0.333, 0.359, 0.385, 0.411]}, "uniaxial_stress_along_[1 0 0]": {"strain_%": [-1.0, 0.0, 1.0], "stress_GPa": [-5.38, 0.0, 4.83], "volume_change_per_unit_strain": 0.64, "lowest_form": {"mean_distance_from_H_to_its_1_nearest_C_Å": [1.169, 1.168, 1.168]}, "saddle": {"mean_distance_from_H_to_its_4_nearest_C_Å": [1.865, 1.87, 1.874]}, "barrier_eV": [0.348, 0.359, 0.37]}}, "run_times": ["PBEsol relaxation and search for lower states of the perfect supercell, in the DFT code (128 atoms): 90 s on 32 vCPUs (AMD EPYC).", "PBEsol relaxation and search for lower states, in the DFT code (129 atoms): 313 s on 32 vCPUs (AMD EPYC).", "PBEsol relaxations and searches for lower states under strain of the perfect supercell, in the DFT code, 3 runs (128 atoms): 177 to 589 s each on 32 vCPUs (AMD EPYC).", "PBEsol relaxations and searches for lower states under strain, in the DFT code, 3 runs (129 atoms): 650 to 1,882 s each on 32 vCPUs (AMD EPYC, Intel Xeon).", "PBEsol saddle search, in the DFT code (129 atoms): 227 s on 32 vCPUs (AMD EPYC).", "PBEsol saddle search and search for lower states, in the DFT code (129 atoms): 375 s on 32 vCPUs (AMD EPYC).", "PBEsol saddle searches and searches for lower states under strain, in the DFT code, 3 runs (129 atoms): 560 to 1,598 s each on 32 vCPUs (AMD EPYC).", "r²SCAN relaxation and search for lower states of the perfect supercell, in the DFT code (128 atoms): 119 s on 32 vCPUs (AMD EPYC).", "r²SCAN relaxation and search for lower states, in the DFT code (129 atoms): 417 s on 32 vCPUs (AMD EPYC).", "r²SCAN saddle search and search for lower states, in the DFT code (129 atoms): 557 s on 32 vCPUs (AMD EPYC).", "RPBE relaxation and search for lower states of the perfect supercell, in the DFT code (128 atoms): 77 s on 32 vCPUs (AMD EPYC).", "RPBE relaxation and search for lower states, in the DFT code (129 atoms): 308 s on 32 vCPUs (AMD EPYC).", "RPBE saddle search and search for lower states, in the DFT code (129 atoms): 309 s on 32 vCPUs (Intel Xeon)."]}